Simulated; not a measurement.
{"formula": "Mg3Au2Zn", "space_group": "P4/mmm", "property": "electric field gradients and quadrupole couplings", "method": {"name": "r²SCAN", "program": "dft", "known_error": "These runs use's own PAW data, which differ from the ground state's."}, "notes": ["The gradients are for atoms at rest. Vzz is the tensor's principal value of largest size. A coupling is the size of eQVzz/h, for the isotope's tabulated quadrupole moment Q (Stone, IAEA, INDC(NDS)-0833, 2021). A site's number counts its element's sites in the structure's order.", "Spin–orbit coupling is left out, which can move the gradients at and beside Au. In our tests it moved some heavy elements' by next to nothing, and Bi's in Bi₂Se₃ by over half."], "caution": "Some of these results are doubtful; see the notes after them.", "values": {"sites": {"Mg1": {"Vzz_1e21_V_per_m2": 0.09, "asymmetry": 0.0, "isotope": "25Mg", "quadrupole_coupling_size_MHz": 0.435, "highest_NQR_line_MHz": 0.13}, "Mg2": {"Vzz_1e21_V_per_m2": -0.11, "asymmetry": 0.0, "isotope": "25Mg", "quadrupole_coupling_size_MHz": 0.53, "highest_NQR_line_MHz": 0.159}, "Au": {"Vzz_1e21_V_per_m2": -2.96, "asymmetry": 0.0, "Vzz_axis": "along c", "isotope": "197Au", "quadrupole_coupling_size_MHz": 39.1, "highest_NQR_line_MHz": 19.6}, "Zn": {"Vzz_1e21_V_per_m2": 0.28, "asymmetry": 0.0, "isotope": "67Zn", "quadrupole_coupling_size_MHz": 0.828, "highest_NQR_line_MHz": 0.249}}}, "structure": {"cell": {"a": 3.312, "c": 9.543}, "sites": [["Mg", "1a", 0, 0, 0], ["Mg", "2g", 0, 0, 0.3302], ["Au", "2h", 0.5, 0.5, 0.1693], ["Zn", "1d", 0.5, 0.5, 0.5]], "relaxed_in": "r²SCAN", "starting_structure": "a calculated one from the Alexandria database"}, "ground_state": {"method": "r²SCAN", "program": "dft", "energy_above_hull_meV_per_atom": 36, "magnetic_order": "none"}, "notes_on_the_results": {"notes": ["By Löwdin's projections in the DFT code, Au's d orbitals hold 9.83 electrons, and dxy + dx²−y² − (dxz + dyz)/2 − dz² is 0.00, with z along the axis of Vzz. These counts move charge from anions to cations, so they compare only between sites with like neighbours, and to about 0.03 electron. A positive imbalance makes Vzz more positive, but uneven p orbitals, which aren't counted, often outweigh it.", "The gradient at Au is less sure than the known error says. Those of linear gold(I) were 11 to 38% too small, and those of square-planar gold(III) up to 1.9 mm/s off, most of all where the measured one is near zero.", "At Mg1, Mg2 and Zn, a coarser mesh of k-points may change the gradient by up to a quarter, or by 0.04 × 10²¹ V/m² where it is small.", "The remaining notes are on the crystal's structure and ground state.", "Another structure of this formula, one from Alexandria in space group Cmmm, lies 8 meV per atom below the crystal."]}, "run_times": {"this_property": ["r²SCAN single point with electric field gradients (6 atoms, 3,888 k-points): 43 s on 4 vCPUs (Intel Xeon).", "r²SCAN single point with electric field gradients on a coarser k-mesh as a check (6 atoms, 1,800 k-points): 18 s on 4 vCPUs (Intel Xeon).", "r²SCAN single point (6 atoms, 864 k-points): 17 s on 4 vCPUs (Intel Xeon).", "Together these used 5.2 vCPU-minutes."]}}